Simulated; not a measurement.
{"formula": "KNbS2", "space_group": "P6_3/mmc", "property": "point defect", "of": {"defect": "Nb vacancy"}, "method": {"name": "r²SCAN supercell at one k-point, searched from several starting structures in PBEsol, corrected for its size, and set against HSE06's band edges", "program": "VASP 6.6.1, with our DFT code for the band edges and the permittivity, and pydefect 0.10.1 for the correction"}, "notes": ["Charges from +3 to −3 were calculated, in a supercell of 72 atoms whose images lie 10.4 Å apart. There, at one mean-value k-point, away from Γ, VASP relaxed 21 defect structures with PBEsol, and then, with r²SCAN, the best at each charge that the defect held. A relaxation stops, often at its first step in the second functional, once it is predicted to gain under 4 meV more in the first or 8 meV in the second, and that gain is counted. One that runs out of steps may have up to 50 meV left. The size correction (after Kumagai and Oba) uses a static permittivity of 7.4 to 13.8 by axis.", "Two or more of the vacancy's holes can bond the anions around it in many ways, and the search began from few of those. In our tests on cations' vacancies a wider one lowered some states by over 1 eV, and changed the stable charges of 25 of 38, mostly by adding a positive one low in the gap. So at the charges that hold that many holes the energy may be too high, and a stable charge or a level may be missing or wrong."], "caution": "Some of these results are doubtful; see the notes after them.", "values": {"host_band_gap_eV": 1.29, "stable_charges": [0, -1, -2], "further_charges_may_be_stable": true, "transition_levels": [{"charges": "0/-1", "above_valence_band_eV": 0.23, "below_conduction_band_eV": 1.05}, {"charges": "-1/-2", "above_valence_band_eV": 0.91, "below_conduction_band_eV": 0.37}], "formation_energy_with_fermi_level_at_valence_band_top_eV": {"+1": 4.58, "0": 4.37, "-1": 4.6, "-2": 5.51, "-3": 6.97}, "formation_energy_with_fermi_level_in_mid_gap_eV": 3.96, "growth_for_these_energies": {"favours_the_defect": "most", "chemical_potentials_from_elements_at_0_K_eV": {"Nb": -0.26}, "in_equilibrium_with": ["solid K₃NbS₄ from the Materials Project", "solid K₂Nb₃S₆ from the Materials Project"]}, "opposite_growth": {"chemical_potentials_from_elements_at_0_K_eV": {"Nb": -0.05}, "in_equilibrium_with": ["solid K₂S from the Materials Project", "solid KNb₆S₈ from the Materials Project"], "adds_to_formation_energy_eV": 0.21}, "unpaired_electrons": {"0": 1, "-1": 2, "-2": null}, "capture_of_a_carrier": {"charge_before": -2, "captures": "hole", "zero_phonon_line_eV": 0.91, "relaxation_energy_eV": 0.08, "mean_phonon_energy_meV": null, "huang_rhys_factor": null, "classical_barrier_to_nonradiative_capture_eV": null, "emission_peak_if_radiative_eV": 0.84, "emission_width_at_300_K_eV": 0.15}}, "structure": {"cell": {"a": 3.463, "c": 15.542}, "sites": [["K", "2a", 0, 0, 0], ["Nb", "2b", 0, 0, 0.25], ["S", "4f", "1/3", "2/3", 0.1512]], "relaxed_in": "r²SCAN", "starting_structure": "a calculated one from the Materials Project"}, "ground_state": {"method": "r²SCAN", "program": "our DFT code", "energy_above_hull_meV_per_atom": 0, "magnetic_order": "none"}, "notes_on_the_results": {"notes": ["Aligned by the mean electrostatic potential, HSE06's valence-band top lies 0.22 eV below r²SCAN's, and its conduction-band bottom 0.08 eV above r²SCAN's, whose gap is 0.99 eV with the supercell's settings. Unless it is said below, a deep level stays put while those edges move, so its depth changes by that edge's shift.", "No positive state was found to be stable in the gap (though the crossing (+1/0) lies only 0.21 eV inside the valence band).", "At a charge of 0, with one unpaired electron and 69% of the atoms' spin on three Nb, its 6 nearest S (at first 2.52 Å away) move about 0.15 Å outwards. At a charge of −1, with two unpaired electrons and 88% of the atoms' spin on six Nb, its 6 nearest S (at first 2.52 Å away) move about 0.1 Å outwards. At a charge of −2, with one unpaired electron and 90% of the atoms' spin on six Nb, its 6 nearest S (at first 2.52 Å away) move about 0.1 Å outwards.", "At a charge of −2 the defect can capture a hole from the valence-band top, which frees 0.91 eV. The atoms then move, by 1.0 amu^½ Å in mass-weighted distance, and give 0.08 eV to phonons, so the emission peaks at 0.84 eV. They relax too little within the cell for the phonons' energy to be told from noise, but by a classical estimate the band is 0.15 eV wide at half its height at 300 K. As it came, that energy is 35 meV, for a Huang–Rhys factor of 2.3, which is only for information. The two states' parabolas cross 2.2 eV up, which is the classical barrier to capture without light. Any error in HSE06's gap passes into these energies. With so little relaxation the barrier can't be told from noise either. In our tests in GaN, this method's emission peaks were 0.15 to 0.9 eV too low.", "The spin isn't settled, since with three unpaired electrons the charge of −2 lies only about 0.14 eV higher than with one.", "The size correction reaches 1.5 eV, so the energy at a charge of −3 is less sure. Each charge's spin was chosen at a k-point that splits degenerate levels, and in PBEsol unless another came close there, so a higher one may be the true one.", "Another form of this crystal is 5 meV per atom lower, so this one may be unstable to a distortion that this supercell can't hold.", "The remaining notes are on the crystal's structure and ground state.", "At its size, the gap in r²SCAN is typically 20 to 40% too narrow, by our tests, and can be under half the real one."], "on_the_method": {"known_error": "This sort of defect wasn't checked systematically, but donors' levels deeper than 0.1 eV were 0.4 eV from measured ones on average, and anion vacancies' 0.6 eV; formation energies were 0.5 eV off for Schottky and Frenkel pairs, nearly all in halides, and a like calculation of neutral oxygen vacancies was 0.8 eV off."}}, "run_times": {"this_property": ["Our DFT code, r²SCAN single point (8 atoms, 98 k-points): 5 s on 4 vCPUs (Intel Xeon).", "Our DFT code, HSE06 single point with band energies (8 atoms, 128 k-points, bands at 5 k-points): 59 s on 16 vCPUs (Intel Xeon).", "Our DFT code, r²SCAN single point with band energies (8 atoms, 162 k-points, bands at 4 k-points): 7 s on 4 vCPUs (Intel Xeon).", "Our DFT code, r²SCAN DFPT Γ-point phonons, permittivity and Born charges with their ground state (8 atoms, 162 k-points, further k-points of its own for the field's response): 16 s on 16 vCPUs (AMD EPYC).", "pydefect, finite-size charge corrections, 27 runs: 2 to 3 s each on 4 vCPUs (AMD EPYC), summing to 70 s.", "Its runs, timed or not, include those on the perfect crystal, and any on an element, but not those behind its hull of competing phases."]}}